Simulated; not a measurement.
{"formula": "CaMg(AsO4)F", "space_group": "C2/c", "property": "electric field gradients and quadrupole couplings", "method": {"name": "r²SCAN", "program": "dft", "known_error": "In our tests on 74 crystals, 83 quadrupole couplings of various elements lay typically 10% from the measured ones, and within 25% four times in five, though small ones can be far off."}, "notes": ["The gradients are for atoms at rest. Vzz is the tensor's principal value of largest size. A coupling is the size of eQVzz/h, for the isotope's tabulated quadrupole moment Q (Stone, IAEA, INDC(NDS)-0833, 2021). A site's number counts its element's sites in the structure's order.", "The remaining notes are on the crystal's structure and ground state.", "The gap in r²SCAN is typically 20 to 30% too narrow, by our tests."], "caution": "Some of these results are doubtful; see the notes after them.", "structure": {"cell": {"a": 6.698, "b": 8.944, "c": 7.066, "beta": 113.42}, "sites": [["Ca", "4e", 0, 0.3322, 0.25], ["Mg", "4a", 0, 0, 0], ["As", "4e", 0, 0.6787, 0.25], ["O", "8f", 0.1133, 0.2152, 0.6203], ["O", "8f", 0.179, 0.438, 0.9231], ["F", "4e", 0, 0.0818, 0.25]], "relaxed_in": "r²SCAN", "starting_structure": "a calculated one from the Materials Project"}, "values": {"sites": {"Ca": {"Vzz_1e21_V_per_m2": 4.82, "asymmetry": 0.27, "isotope": "43Ca", "quadrupole_coupling_size_MHz": 4.75, "highest_NQR_line_MHz": 1.01}, "Mg": {"Vzz_1e21_V_per_m2": -1.3, "asymmetry": 0.62, "isotope": "25Mg", "quadrupole_coupling_size_MHz": 6.27, "highest_NQR_line_MHz": 1.77}, "As": {"Vzz_1e21_V_per_m2": 1.35, "asymmetry": 0.9, "Vzz_axis": "at 54° to its shortest bond (to O)", "isotope": "75As", "quadrupole_coupling_size_MHz": 10.2, "highest_NQR_line_MHz": 5.74}, "O1": {"Vzz_1e21_V_per_m2": 12.4, "asymmetry": 0.04, "isotope": "17O", "quadrupole_coupling_size_MHz": 7.7, "highest_NQR_line_MHz": 2.31}, "O2": {"Vzz_1e21_V_per_m2": 12.2, "asymmetry": 0.03, "isotope": "17O", "quadrupole_coupling_size_MHz": 7.55, "highest_NQR_line_MHz": 2.26}, "F": {"Vzz_1e21_V_per_m2": -3.59, "asymmetry": 0.6}}}, "ground_state": {"method": "r²SCAN", "program": "dft", "energy_above_hull_meV_per_atom": 0, "magnetic_order": "none"}, "notes_on_the_results": {"notes": ["By Löwdin's projections, As's p orbital along the axis of Vzz holds 0.67 electrons, and the two across it 0.67 each on average. These counts move charge from anions to cations, so they compare only between sites with like neighbours, and to about 0.03 electron. In our tests an imbalance of under 0.2 electron followed the gradient poorly.", "Where the asymmetry is near 1, Vzz's sign and axis say little.", "The remaining notes are on the crystal's structure and ground state.", "The crystal's relaxation began in space group Cc with 16 atoms in the primitive cell, and ended within 0.03 Å of the higher symmetry of space group C2/c."]}, "run_times": {"this_property": ["r²SCAN single point with electric field gradients (16 atoms, 245 k-points): 6 s on 16 vCPUs (AMD EPYC).", "r²SCAN single point (16 atoms, 245 k-points): 11 s on 16 vCPUs (AMD EPYC).", "Together these used 4.5 vCPU-minutes."]}}